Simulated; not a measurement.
{"formula": "K2(HCO3)F·H2O", "space_group": "P2_1/m", "property": "band gap", "method": {"name": "HSE06, without phonons or spin–orbit coupling, but for the values that name the coupling", "program": "dft"}, "notes": ["Coordinates of k are in the reciprocal axes of the conventional cell."], "structure": {"cell": {"a": 5.431, "b": 7.152, "c": 7.443, "beta": 105.36}, "sites": [["K", "4f", 0.2048, 0.0033, 0.2657], ["H", "2e", 0.2881, 0.25, 0.8562], ["H", "2e", 0.291, 0.25, 0.6465], ["H", "2e", 0.6881, 0.25, 0.3901], ["C", "2e", 0.6902, 0.25, 0.1292], ["O", "2e", 0.1764, 0.25, 0.7279], ["O", "2e", 0.4503, 0.25, 0.0876], ["O", "2e", 0.8166, 0.25, 0.3141], ["O", "2e", 0.8313, 0.25, 0.0203], ["F", "2e", 0.5022, 0.25, 0.5103]], "relaxed_in": "r²SCAN", "starting_structure": "a measured one from the Crystallography Open Database"}, "values": {"band_gap_eV": 6.82, "gap_type": "direct", "valence_top_at": "Γ", "conduction_bottom_at": "Γ", "least_direct_gap_eV": 6.82, "band_gap_with_spin_orbit_eV": 6.82}, "ground_state": {"method": "r²SCAN", "program": "dft", "energy_above_hull_meV_per_atom": 0, "band_gap_eV": 5.58, "magnetic_order": "none"}, "notes_on_the_results": {"notes": ["The valence bands are as high at a point near k = (0.08, 0, −0.25), to within 0.01 eV.", "Spin–orbit coupling doesn't change the gap in r²SCAN on this structure, and so is taken not to change HSE06's."], "on_the_method": {"known_error": "In our tests on 19 crystals other than halides to which it gave over 6 eV, HSE06 missed the measured gap, mostly an edge of absorption, by 0.65 eV on average, and was usually too narrow."}}, "run_times": {"this_property": ["HSE06 single point with band energies (22 atoms, 24 k-points, bands at 5 k-points): 17 s on 16 vCPUs (AMD EPYC).", "r²SCAN+SOC single point with band energies (22 atoms, 36 k-points, with a search for the band edges over many further k-points): 18 s on 16 vCPUs (AMD EPYC).", "Together these used 9.3 vCPU-minutes.", "Of these, the runs added for a study of the band edges with spin–orbit coupling (methods run: r²SCAN+SOC) used 4.8 vCPU-minutes.", "A calculation may also rest on runs that weren't added for it."]}}